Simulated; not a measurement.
{"formula": "YP5", "space_group": "P2_1/m", "property": "band gap", "method": {"name": "HSE06, without phonons or spin–orbit coupling, but for the values that name the coupling", "program": "dft"}, "notes": ["HSE06's band edges were sought on its k-mesh, at points where the ground state's bands lie at or near their edges, and where its own levels pointed to a narrower gap. So a place that symmetry doesn't fix is usually taken from those bands, and is only rough.", "Coordinates of k are in the reciprocal axes of the conventional cell."], "structure": {"cell": {"a": 4.97, "b": 9.419, "c": 5.367, "beta": 102.24}, "sites": [["Y", "2e", 0.0031, 0.25, 0.3476], ["P", "2e", 0.2811, 0.25, 0.8938], ["P", "4f", 0.288, 0.5287, 0.4035], ["P", "4f", 0.3846, 0.5919, 0.0456]], "relaxed_in": "r²SCAN", "starting_structure": "a calculated one from the Materials Project"}, "values": {"band_gap_eV": 0.7, "gap_type": "indirect", "valence_top_at": "zone-boundary point k = (0.5, 0, 0)", "conduction_bottom_at": "near k = (0, 0.08, 0.5)", "least_direct_gap_eV": 1.37, "least_direct_gap_at": "near k = (0, 0.08, 0.5)", "band_gap_with_spin_orbit_eV": 0.7}, "ground_state": {"method": "r²SCAN", "program": "dft", "energy_above_hull_meV_per_atom": 0, "band_gap_eV": 0.33, "magnetic_order": "none"}, "notes_on_the_results": {"notes": ["Spin–orbit coupling doesn't change the gap in r²SCAN on this structure, and so is taken not to change HSE06's."], "on_the_method": {"known_error": "In our tests on 27 semiconductors to which it gave under 1 eV, HSE06 missed the measured gap by 0.2 eV on average."}}, "run_times": {"this_property": ["HSE06 single point with band energies (12 atoms, 72 k-points, bands at 2 k-points): 67 s on 16 vCPUs (AMD EPYC).", "r²SCAN+SOC single point with band energies (12 atoms, 60 k-points, with a search for the band edges): 2.0 min on 16 vCPUs (AMD EPYC).", "Together these used 50 vCPU-minutes.", "Of these, the runs added for a study of the band edges with spin–orbit coupling used 32 vCPU-minutes."]}}